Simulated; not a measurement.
{"defect": "Hf in place of Al", "place": "1.1 Å into the amorphous Al₂O₃ from interface 1, amorphous HfO₂ under amorphous Al₂O₃", "stack": "amorphous HfO₂ on amorphous Al₂O₃", "series": ["Hf on the Al site of amorphous Al₂O₃ in a stack of amorphous HfO₂ on amorphous Al₂O₃, by its depth at interface 1, amorphous HfO₂ under amorphous Al₂O₃"], "model": "The clean cell has 250 atoms and is 11.0 × 11.0 Å in the plane. It repeats 12 Å of amorphous HfO₂ and 11 Å of amorphous Al₂O₃, with no vacuum. The periodic stack has 12 Å of amorphous HfO₂ and 11 Å of amorphous Al₂O₃, with two abrupt interfaces and no hydrogen. Both glasses were melted and quenched together, with walls to keep their cations from mixing, on the learned potential NEP89, and then annealed on the learned potential PET-MAD, while a restraint kept the layers from polarising along the normal. This one was chosen from 8 that r²SCAN relaxed, by their energies, gaps, built-in fields and odd coordinations. r²SCAN aged it by keeping whichever of 210 local disturbances lowered it, and relaxed its atoms and its period at a fixed area. It is one model of many possible local structures.", "method": "Plane-wave PAW DFT in our DFT code, with waves that fade out about a cutoff of 510 eV and end at 561, the one k-point (¼, ¼, ¼) and 0.01 eV of Gaussian smearing. The meta-GGA r²SCAN and the screened hybrid HSE06 each relaxed all the atoms, at a fixed lattice. The learned potential PET-MAD, which knows no charge, relaxed 44 starts near this site and proposed 10 forms. Rough neutral single points, and then the relaxed states' orbitals, suggested which charges could be stable with the Fermi level between about -0.2 and 5.6 eV on HSE06's scale below. No charge past ±4 was tried, nor past ±2 in a cell that differs from the clean one only by an O atom or an added H. r²SCAN relaxed the likeliest forms, and some that were built by rule, with the charge +1, 0 or −1. In each charge that it held, it also relaxed any new form among the lowest two that another learned potential found from those forms and 32 or more distortions. That search had two rounds, whose starts and forms are counted together, repeats included. The second had more and other distortions, and handed up to twice as many forms to r²SCAN. HSE06 relaxed the lowest of them and further starts, with the charge +1, 0, −1 or −2. Each charge's lowest state was then solved again, in every functional, with a free spin and a search for lower electronic states. A charge counts only if it stays at the defect. Its periodic images are removed by this study's own solution of Komsa and Pasquarello's model, with a Gaussian charge and a fitted dipole between layers of calculated permittivity, lined up at the far atoms. As a check, HSE06 relaxed each state again in a cell of twice the area, without that search. A layer's band edges are calculated apart, in the same functional on a k-mesh, and lined up by the potential at its inner atoms. They are the bulk material's, and lack a thin layer's confinement, though a monolayer's are those of the lone sheet. A crystal's have r²SCAN's shift from spin–orbit coupling, which nothing else has, and a glass's lie in the tails of its bands. No energy has vibrations or temperature.", "known_errors": "Against 10 measured levels of dangling bonds at Si and SiC under SiO₂, HSE06 was 0.58 eV off on average (28% of the gap). That failed our check, as it did no better between like cases than predicting no change. On Si its +1/0 levels were on average 0.31 eV too low (28%), and its 0/−1 levels 0.13 eV too high (12%). On SiC those of a C adatom over a second-layer C, which may not be the measured centre, were 2.01 eV too high (62%). Against 46 measured levels of main-group defects in bulk crystals, placed in the middle of such stacks' channels, HSE06 gave a value for 43, and was 0.13 eV off on average (7% of the gap). That missed our marks, but beat predicting no change between like cases. Against 24 measured levels of transition metals placed likewise, HSE06 was 0.18 eV off on average (13% of the gap). That passed our check. Against 9 measured levels in insulators, which are less surely assigned, HSE06 gave a value for 7, and was 0.54 eV off on average (8% of the insulator's calculated gap), mostly too low. That missed our marks, but beat predicting no change between like cases. Against 36 measured valence offsets at insulators, HSE06 was 0.73 eV off on average (36% of their size), mostly too low. That missed our marks, but beat predicting no change between like cases. HSE06's isotropic hyperfine couplings were a median of 22% from 9 measured ones. That missed our marks, but beat predicting no change between like cases. This stack's HSE06 barrier for electrons from amorphous HfO₂ into amorphous Al₂O₃, as a mean over its interfaces, is 0.35 eV (126%) under the difference of their measured barriers on Si, and has the opposite sign, so which side's band edge is the higher is probably wrong here. A 4×4 k-mesh moved r²SCAN's formation energies of seven defects by up to 0.03 eV (about 1%) in a stack on Si that is 12 Å wide, and a Si vacancy's by 0.18 eV (about 5%) in one of 11 Å. The search for forms had one round unless the method says two, and it can miss a lower one, above all in a glass. After one round, a harder search put some charge over 0.1 eV lower in r²SCAN in 18 of 70 random defects, by 0.55 eV on average (19% of those formation energies) and up to 1.3. After two, a third round did so in 8 of 50 others, by 0.47 eV on average (23% of those formation energies) and up to 1.0. A state with fewer than two unpaired electrons had our DFT code's light search for lower electronic states, and its standard one lowered none of 180 such states. In 139 defects, VASP's r²SCAN levels on the same structures differed by 0.02 eV on average (0.8% of the first layer's HSE06 gap).", "notes": ["A cell of twice the area moves HSE06's energy of charge −1 by +0.42 eV, so the values aren't converged to better than that.", "In a cell of twice the area, charge −1 relaxed to other bonds, which is part of its change there.", "A level within about 1 eV of an edge of amorphous Al₂O₃ may be that of a carrier which the glass traps by itself, beside the defect.", "In HSE06 the conduction band of amorphous Al₂O₃ reaches into the gap of amorphous HfO₂, to 5.33 eV, so a level or a Fermi level over that lies in that band."], "conventions": "Edges, levels and orbitals count from each functional's own valence edge of amorphous HfO₂, where that layer comes nearest to the defect. A formation energy has the Fermi level there, and exchanges atoms with hcp Hf and fcc Al. A solid element has its r²SCAN structure, a dense k-mesh, and no spin unless it's Cr, Mn, Fe, Co or Ni. A hybrid's energy for a metal is a doubtful zero, as the program often warned there of an unstable state, and its search lowered Co and Ni by 0.1 to 0.3 eV an atom. Atoms keep their numbers in the clean stack. The near atoms' places count from the defect's centre, with z across the layers. Each is at its periodic image nearest that, so a bond may cross the cell's edge. An IAO charge is an atom's charge in our DFT code's intrinsic atomic orbitals. A distortion includes any shift of whole layers against each other, which so small a cell can exaggerate.", "the_site_in_the_clean_stack_in_HSE06": {"atoms": [{"atom": "Al134", "bonds_angstrom": ["O 1.810", "O 1.843", "O 1.881", "O 1.911", "O 1.957"], "iao_charge": 1.28}]}, "band_edges_eV": {"HSE06": {"amorphous HfO₂": {"valence": 0.0, "conduction": 5.55}, "amorphous Al₂O₃": {"valence": -0.11, "conduction": 5.33}}, "HISS": {"amorphous HfO₂": {"valence": 0.0, "conduction": 6.36}, "amorphous Al₂O₃": {"valence": -0.19, "conduction": 6.32}}, "TASK": {"amorphous HfO₂": {"valence": 0.0, "conduction": 5.32}, "amorphous Al₂O₃": {"valence": -0.05, "conduction": 6.06}}, "r²SCAN": {"amorphous HfO₂": {"valence": 0.0, "conduction": 4.44}, "amorphous Al₂O₃": {"valence": -0.05, "conduction": 4.32}}}, "lowest held charges as the Fermi level rises through the gap of amorphous HfO₂": {"HSE06": ["+1", "−1"], "HISS": ["+1", "−1"], "TASK": ["+1", "−1"], "r²SCAN": ["+1", "−1"]}, "charge_transition_levels": [{"charges": "+1/0", "eV": {"HSE06": 5.19, "HISS": 5.81, "TASK": 5.02, "r²SCAN": 4.39}, "against amorphous HfO₂": {"in the gap": ["HSE06", "HISS", "TASK", "r²SCAN"]}, "in_HSE06": {"both_charges_can_be_the_lowest": false, "mass_weighted_distortion_angstrom_root_u": 5.9, "from the edges of amorphous HfO₂, eV": {"over_valence": 5.19, "under_conduction": 0.37}, "from the edges of amorphous Al₂O₃, eV": {"over_valence": 5.3, "under_conduction": 0.14}, "at the fixed atoms of charge 0": {"vertical_level_eV": 3.59, "relaxation_energy_eV": 1.6}, "eV in a cell of twice the area": 5.17}}, {"charges": "+1/−1", "eV": {"HSE06": 4.87, "HISS": 5.52, "TASK": 4.47, "r²SCAN": 4.09}, "against amorphous HfO₂": {"in the gap": ["HSE06", "HISS", "TASK", "r²SCAN"]}, "in_HSE06": {"both_charges_can_be_the_lowest": true, "mass_weighted_distortion_angstrom_root_u": 18.8, "note": "The two charges differ in their bonds, so the distortion and any relaxation energy include that rebonding, which may have a barrier.", "from the edges of amorphous HfO₂, eV": {"over_valence": 4.87, "under_conduction": 0.69}, "from the edges of amorphous Al₂O₃, eV": {"over_valence": 4.98, "under_conduction": 0.46}, "eV in a cell of twice the area": 5.08}}, {"charges": "0/−1", "eV": {"HSE06": 4.54, "HISS": 5.24, "TASK": 3.92, "r²SCAN": 3.8}, "against amorphous HfO₂": {"in the gap": ["HSE06", "HISS", "TASK", "r²SCAN"]}, "in_HSE06": {"both_charges_can_be_the_lowest": false, "mass_weighted_distortion_angstrom_root_u": 19.0, "note": "The two charges differ in their bonds, so the distortion and any relaxation energy include that rebonding, which may have a barrier.", "from the edges of amorphous HfO₂, eV": {"over_valence": 4.54, "under_conduction": 1.01}, "from the edges of amorphous Al₂O₃, eV": {"over_valence": 4.65, "under_conduction": 0.78}, "at the fixed atoms of charge −1": {"vertical_level_eV": 3.07, "relaxation_energy_eV": 1.48}, "eV in a cell of twice the area": 4.98}}], "U = E(q+1) + E(q−1) − 2E(q), in eV, by q": {"0": {"HSE06": -0.64, "HISS": -0.57, "TASK": -1.1, "r²SCAN": -0.59}}, "charge_states": [{"charge": "+1", "formation_energy_eV": {"HSE06": -4.43, "HISS": -5.11, "r²SCAN": -3.66}, "in_HSE06": {"net_spin_moment_mu_B": 0, "atoms": [{"atom": "Hf251", "bonds_angstrom": {"O247": 2.014, "O238": 2.06, "O191": 2.096, "O228": 2.12, "O242": 2.129, "O232": 2.151}, "iao_charge": 1.63}, {"atom": "Al124", "bonds_angstrom": {"O220": 1.733, "O228": 1.746, "O88": 1.84, "O232": 1.889}, "bond_angles_degrees": [87.2, 90.2, 94.6, 107.9, 113.0, 148.0], "iao_charge": 1.31, "iao_charge_in_the_clean_stack": 1.31}, {"atom": "O176", "bonds_angstrom": {"Al128": 1.761, "Al163": 1.853, "Al133": 1.998}, "bond_angles_degrees": [99.4, 101.2, 106.6], "iao_charge": -0.88, "iao_charge_in_the_clean_stack": -0.86}, {"atom": "Al131", "bonds_angstrom": {"O82": 1.698, "O88": 1.749, "O247": 1.767, "O118": 1.792}, "bond_angles_degrees": [89.8, 103.4, 111.3, 116.8, 117.9, 118.1], "iao_charge": 1.23, "iao_charge_in_the_clean_stack": 1.29}, {"atom": "O228", "bonds_angstrom": {"Al124": 1.746, "Al140": 1.749, "Hf251": 2.12}, "bond_angles_degrees": [93.9, 126.2, 133.1], "iao_charge": -0.87, "iao_charge_in_the_clean_stack": -0.92}], "new_bonds_angstrom": {"O118–Al131": 1.79, "O191–Hf251": 2.1, "O228–Hf251": 2.12, "O232–Hf251": 2.15, "O238–Hf251": 2.06, "O242–Hf251": 2.13, "O247–Hf251": 2.01}, "broken_bonds_angstrom": {"Al124–O176": 2.45, "Al131–O228": 3.05}, "largest_move_of_a_host_atom_angstrom": {"within 5 Å": 1.3, "beyond": 0.51}, "included_correction_for_periodic_images_eV": 0.05, "near_atoms_angstrom": {"Hf251": [0.18, -0.05, 0.07], "O247": [-1.07, -0.62, -1.4], "O242": [-0.47, 1.98, -0.01], "O238": [1.21, 0.79, -1.51], "O191": [-0.51, 0.48, 1.98], "O228": [-0.34, -1.93, 0.9], "O232": [2.1, -0.91, 0.51], "Al131": [-0.23, -1.99, -2.15], "Al124": [1.26, -2.59, 0.7], "O88": [1.05, -2.59, -1.12], "Al162": [-0.39, 2.61, 1.7], "Hf24": [0.0, 2.54, -1.93], "O116": [-2.72, -1.01, 1.44], "Al152": [-2.4, 0.64, 2.13], "Al133": [1.02, 0.35, 3.1], "Al140": [-1.63, -2.23, 2.04], "O176": [1.23, -1.63, 2.95], "Hf2": [-2.79, 0.16, -2.31], "O118": [0.97, -1.64, -3.43], "O82": [-1.49, -3.05, -2.56], "O220": [1.38, -4.24, 1.23], "Al163": [3.02, -1.78, 3.42], "Al128": [0.45, -2.32, 4.37]}}, "change of HSE06's formation energy in a cell of twice the area, eV": 0.0, "higher_forms_without_the_electronic_search": {"r²SCAN": [{"eV_higher": 0.23, "net_spin_moment_mu_B": 0, "new_bonds_angstrom": {"Hf8–O90": 2.46, "Hf22–O53": 2.41, "Hf22–O103": 2.58, "O88–Hf251": 2.78, "Al131–O244": 1.97, "O191–Hf251": 2.12, "O228–Hf251": 2.39, "O232–Hf251": 2.13, "O238–Hf251": 1.99, "O242–Hf251": 2.14, "O247–Hf251": 1.96}, "broken_bonds_angstrom": {"Al132–O244": 2.48, "Al133–O176": 2.44}}, {"eV_higher": 0.29, "net_spin_moment_mu_B": 0, "new_bonds_angstrom": {"O88–Hf251": 2.8, "Al131–O244": 2.19, "O191–Hf251": 2.11, "O228–Hf251": 2.4, "O232–Hf251": 2.12, "O238–Hf251": 1.99, "O242–Hf251": 2.12, "O247–Hf251": 1.98}}]}}, {"charge": "0", "formation_energy_eV": {"HSE06": 0.76, "HISS": 0.7, "r²SCAN": 0.73}, "in_HSE06": {"net_spin_moment_mu_B": 1, "atoms": [{"atom": "Hf251", "bonds_angstrom": {"O247": 2.003, "O238": 2.091, "O191": 2.115, "O242": 2.127, "O228": 2.152, "O232": 2.29}, "iao_charge": 1.5}, {"atom": "Hf2", "bonds_angstrom": {"O48": 2.029, "O247": 2.061, "O210": 2.064, "O221": 2.129, "O226": 2.201, "O50": 2.33}, "iao_charge": 1.37, "iao_charge_in_the_clean_stack": 1.58}, {"atom": "Al124", "bonds_angstrom": {"O220": 1.741, "O228": 1.749, "O88": 1.817, "O232": 1.843}, "bond_angles_degrees": [91.3, 95.1, 95.8, 106.1, 113.1, 144.2], "iao_charge": 1.31, "iao_charge_in_the_clean_stack": 1.31}, {"atom": "O176", "bonds_angstrom": {"Al128": 1.753, "Al163": 1.855, "Al133": 1.971}, "bond_angles_degrees": [100.1, 101.4, 107.9], "iao_charge": -0.89, "iao_charge_in_the_clean_stack": -0.86}, {"atom": "Al131", "bonds_angstrom": {"O82": 1.694, "O247": 1.709, "O88": 1.738, "O118": 1.777}, "bond_angles_degrees": [91.3, 101.5, 112.4, 114.2, 117.1, 121.0], "iao_charge": 1.23, "iao_charge_in_the_clean_stack": 1.29}, {"atom": "O228", "bonds_angstrom": {"Al124": 1.749, "Al140": 1.752, "Hf251": 2.152}, "bond_angles_degrees": [95.7, 124.4, 133.1], "iao_charge": -0.88, "iao_charge_in_the_clean_stack": -0.92}], "new_bonds_angstrom": {"O118–Al131": 1.78, "O191–Hf251": 2.11, "O228–Hf251": 2.15, "O232–Hf251": 2.29, "O238–Hf251": 2.09, "O242–Hf251": 2.13, "O247–Hf251": 2.0}, "broken_bonds_angstrom": {"Al124–O176": 2.55, "Al131–O228": 3.13}, "largest_move_of_a_host_atom_angstrom": {"within 5 Å": 1.41, "beyond": 0.35}, "hirshfeld_spins": {"Hf2": 0.34, "Hf251": 0.26, "O247": 0.05}, "hyperfine_couplings_MHz": [{"atom": "Hf2", "isotope": "Hf-177", "isotropic": 184.9, "principal_values": [173.9, 178.7, 202.0]}, {"atom": "Hf251", "isotope": "Hf-177", "isotropic": 103.5, "principal_values": [92.8, 99.9, 117.8]}, {"atom": "O242", "isotope": "O-17", "isotropic": -26.4, "principal_values": [-36.7, -21.3, -21.1]}, {"atom": "O247", "isotope": "O-17", "isotropic": -22.2, "principal_values": [-33.3, -17.0, -16.4]}], "localised_orbitals": [{"eV": 4.1, "spin": "up", "filling": 1.0, "share_on_the_near_atoms": 0.79, "largest_shares": {"Hf2": 0.27, "Hf251": 0.19, "O247": 0.1, "O242": 0.08}}], "included_correction_for_periodic_images_eV": -0.01, "near_atoms_angstrom": {"Hf251": [0.0, 0.0, 0.0], "O247": [-0.96, -0.7, -1.61], "O238": [1.17, 0.8, -1.54], "O191": [-0.54, 0.49, 1.98], "O242": [-0.35, 2.1, 0.01], "O228": [-0.41, -1.93, 0.86], "O232": [2.03, -0.94, 0.48], "Al124": [1.2, -2.57, 0.61], "Al131": [-0.17, -2.07, -2.26], "O88": [1.05, -2.69, -1.19], "Al162": [-0.39, 2.65, 1.71], "Hf24": [0.03, 2.57, -1.94], "Al133": [0.99, 0.35, 3.07], "Al152": [-2.41, 0.64, 2.11], "O116": [-2.8, -1.04, 1.52], "Hf2": [-2.74, 0.22, -2.1], "Al140": [-1.66, -2.24, 2.05], "O176": [1.2, -1.61, 2.97], "O48": [-1.45, 1.51, -3.0], "O118": [1.05, -1.68, -3.49], "O221": [-3.97, -1.1, -0.98], "O82": [-1.47, -3.08, -2.62], "O210": [-3.57, 2.08, -1.73], "O220": [1.38, -4.21, 1.19], "Al163": [2.99, -1.77, 3.42], "Al128": [0.42, -2.31, 4.38], "O226": [-3.13, -1.17, -3.76], "O50": [-4.88, 0.31, -3.01]}}, "change of HSE06's formation energy in a cell of twice the area, eV": -0.02, "higher_forms_without_the_electronic_search": {"HSE06": [{"eV_higher": 0.16, "net_spin_moment_mu_B": 1, "new_bonds_angstrom": {"Hf22–O94": 2.49, "Al131–O244": 2.01, "O191–Hf251": 2.13, "O228–Hf251": 2.41, "O232–Hf251": 2.22, "O238–Hf251": 2.01, "O242–Hf251": 2.12, "O247–Hf251": 2.01}}], "r²SCAN": [{"eV_higher": 0.11, "net_spin_moment_mu_B": 1, "new_bonds_angstrom": {"Hf22–O94": 2.54, "Al131–O244": 2.05, "O191–Hf251": 2.14, "O228–Hf251": 2.45, "O232–Hf251": 2.24, "O238–Hf251": 2.02, "O242–Hf251": 2.12, "O247–Hf251": 2.01}}]}}, {"charge": "−1", "formation_energy_eV": {"HSE06": 5.3, "HISS": 5.94, "r²SCAN": 4.52}, "in_HSE06": {"net_spin_moment_mu_B": 0, "atoms": [{"atom": "Hf251", "bonds_angstrom": {"O238": 2.007, "O247": 2.008, "O191": 2.128, "O242": 2.183, "O232": 2.349, "O228": 2.401}, "iao_charge": 1.36}, {"atom": "Hf27", "bonds_angstrom": {"O103": 2.012, "O215": 2.036, "O53": 2.046, "O110": 2.102, "O117": 2.266, "O93": 2.307}, "iao_charge": 1.58, "iao_charge_in_the_clean_stack": 1.6}, {"atom": "O192", "bonds_angstrom": {"Hf39": 2.058, "Hf19": 2.174, "Hf23": 2.182}, "bond_angles_degrees": [106.1, 110.1, 132.3], "iao_charge": -0.8, "iao_charge_in_the_clean_stack": -0.8}, {"atom": "Hf40", "bonds_angstrom": {"O47": 2.057, "O90": 2.063, "O104": 2.07, "O179": 2.083, "O50": 2.148, "O89": 2.195}, "iao_charge": 1.57, "iao_charge_in_the_clean_stack": 1.58}, {"atom": "O226", "bonds_angstrom": {"Hf8": 2.066, "Hf2": 2.071, "Hf15": 2.134}, "bond_angles_degrees": [92.9, 105.5, 141.6], "iao_charge": -0.76, "iao_charge_in_the_clean_stack": -0.76}], "new_bonds_angstrom": {"Hf22–O94": 2.29, "Al131–O244": 1.92, "O191–Hf251": 2.13, "O228–Hf251": 2.4, "O232–Hf251": 2.35, "O238–Hf251": 2.01, "O242–Hf251": 2.18, "O247–Hf251": 2.01}, "broken_bonds_angstrom": {"Hf27–O192": 2.83, "Hf40–O226": 3.02}, "largest_move_of_a_host_atom_angstrom": {"within 5 Å": 0.7, "beyond": 0.54}, "localised_orbitals": [{"eV": 3.55, "spin": "both", "filling": 1.0, "share_on_the_near_atoms": 0.83, "largest_shares": {"Hf24": 0.24, "Hf251": 0.2, "Hf2": 0.17, "O242": 0.08}}], "included_correction_for_periodic_images_eV": -0.02, "near_atoms_angstrom": {"Hf251": [-0.01, 0.0, -0.05], "O238": [1.14, 0.64, -1.57], "O247": [-1.27, -1.16, -1.1], "O191": [-0.54, 0.41, 1.97], "O242": [-0.08, 2.17, 0.1], "O232": [2.1, -0.78, 0.63], "O228": [-0.42, -2.14, 0.95], "Hf24": [-0.24, 2.16, -1.96], "Al124": [1.37, -2.41, 1.03], "Al131": [-0.64, -2.8, -0.83], "O88": [1.13, -2.63, -0.89], "Al133": [0.99, 0.42, 3.01], "Al152": [-2.4, 0.67, 2.11], "Hf2": [-2.54, 0.07, -2.05], "Al162": [-0.35, 2.78, 1.7], "O116": [-2.77, -1.0, 1.48], "Al140": [-1.71, -2.2, 2.16], "O226": [-2.87, -1.36, -3.52], "Hf8": [-2.15, -3.17, -4.21], "Hf39": [2.8, 4.87, -1.69], "Hf15": [-4.85, -1.77, -2.83], "O50": [-4.85, 0.25, -3.34], "O103": [-3.95, -3.59, -3.34], "O117": [-3.22, 5.37, -1.83], "O104": [-3.59, 1.69, -5.35], "O192": [3.54, 4.63, -3.59], "O93": [-5.12, 3.31, -3.28], "Hf23": [4.38, 2.91, -4.64], "Hf40": [-4.75, -0.02, -5.47], "O53": [-3.35, 4.61, -4.51], "O179": [5.39, -1.76, -4.71], "O47": [4.6, 1.18, -5.73], "O90": [-3.43, -1.1, -6.62], "Hf19": [2.21, -5.28, -4.91], "O110": [5.24, 5.49, -1.58], "Hf27": [-4.79, -5.41, -3.44], "O89": [5.06, -0.98, -7.05], "O215": [5.39, -4.67, -5.15]}}, "change of HSE06's formation energy in a cell of twice the area, eV": 0.42, "higher_forms_without_the_electronic_search": {"r²SCAN": [{"eV_higher": 0.41, "net_spin_moment_mu_B": 0, "new_bonds_angstrom": {"O118–Al131": 1.78, "O191–Hf251": 2.12, "O228–Hf251": 2.21, "O232–Hf251": 2.49, "O238–Hf251": 2.06, "O242–Hf251": 2.12, "O247–Hf251": 2.03}, "broken_bonds_angstrom": {"Al124–O176": 2.51, "Al131–O228": 3.12}}]}}], "to_add_to_HSE06's_formation_energies_eV": {"with Hf from amorphous HfO₂ that is in equilibrium with the element O": 10.39, "with Al from amorphous Al₂O₃ that is in equilibrium with the element O": -7.49}, "charges_tried_and_not_held": {"HSE06": {"−2": "an electron lay in the stack's own empty states, wholly or in part"}}, "agreement_of_the_functionals": {"formation_energies_of_one_sign": "3 of 3"}, "run_times": ["r²SCAN relaxation in our DFT code, 5 runs (250 atoms): 68 to 2,065 s each on 16 vCPUs (AMD EPYC, Intel Xeon).", "search of the defect's forms with the learned potential PET-MAD, 2 runs (250 atoms): 152 to 197 s each on 16 vCPUs (AMD EPYC, Intel Xeon).", "r²SCAN single point with a search for lower states in our DFT code (250 atoms): 233 s on 16 vCPUs (AMD EPYC).", "r²SCAN rough single points on the proposed forms in our DFT code, 4 runs (250 atoms): 56 to 279 s each on 16 vCPUs (AMD EPYC 9755, Intel Xeon).", "r²SCAN relaxation in our DFT code, 10 runs (250 atoms): 12 to 31 s each on one H100.", "relaxations with a learned potential, and not DFT, 6 runs (250 atoms): 8 to 16 s each on one shared H100.", "r²SCAN single point with a search for lower states in our DFT code, 5 runs (250 atoms): 15 to 24 s each on one H100.", "HSE06 relaxation in our DFT code (250 atoms): 497 s on 16 vCPUs (AMD EPYC).", "HSE06 single point with a search for lower states in our DFT code (250 atoms): 50 s on one H200.", "HSE06 relaxation in our DFT code, 8 runs (250 to 500 atoms): 23 to 109 s each on one H100.", "HSE06 single point with a search for lower states in our DFT code, 5 runs (250 atoms): 44 to 59 s each on one H100.", "HISS single point with a search for lower states in our DFT code, 3 runs (250 atoms): 63 to 81 s each on one H100.", "HISS single point with a search for lower states in our DFT code (250 atoms): 88 s on one H200.", "TASK single point with a search for lower states in our DFT code, 3 runs (250 atoms): 15 to 27 s each on one H100.", "TASK single point with a search for lower states in our DFT code (250 atoms): 205 s on 16 vCPUs (AMD EPYC).", "HSE06 relaxation in our DFT code (500 atoms): 27 s on one H200."]}